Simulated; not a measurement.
{"formula": "SrCu4Zn4", "space_group": "I4/m", "property": "plasma frequency and Fermi velocity", "method": {"name": "r²SCAN", "program": "The DFT code and BoltzTraP2 26.3.1", "known_error": "In our tests on 28 metals, its plasma frequencies missed the measured ones by 13% in the median and were mostly too high, most of all in the magnets Fe and FeSn, at 1.7 and 2.6 times the measured."}, "notes": ["BoltzTraP2 interpolated the bands from 527 irreducible k-points. The sums over the Fermi surface are at 300 K, without spin–orbit coupling. The plasma frequency is Drude's, unscreened. All electrons are taken to have one mean free path λ, which isn't calculated. Correlations that make electrons heavier are left out."], "structure": {"cell": {"a": 8.382, "c": 4.291}, "sites": [["Sr", "2a", 0, 0, 0], ["Cu", "8h", 0.1012, 0.4016, 0], ["Zn", "8h", 0.2161, 0.6718, 0]], "relaxed_in": "r²SCAN", "starting_structure": "a calculated one from the Alexandria database"}, "values": {"plasma_frequency_eV": 5.36, "rms_fermi_velocity_1e5_m_per_s": 7.12, "resistivity_times_mean_free_path_1e-16_ohm_m2": 13.4, "lowest_plasma_frequency_eV": 4.97, "highest_plasma_frequency_eV": 6.08, "resistivity_times_mean_free_path_along_best_axis_1e-16_ohm_m2": 11.1, "resistivity_times_mean_free_path_along_worst_axis_1e-16_ohm_m2": 15.0}, "ground_state": {"method": "r²SCAN", "program": "dft", "energy_above_hull_meV_per_atom": 36, "magnetic_order": "none"}, "notes_on_the_results": {"notes": ["The plasma frequency is 4.97 eV in the ab plane and 6.08 along c, with a root mean square of 5.36. On their own k-mesh, these sums have 0.36 states per eV and atom at the Fermi level.", "The resistivity times λ is 15.0 × 10⁻¹⁶ Ω m² in the ab plane and 11.1 along c, with a harmonic mean of 13.4."]}, "run_times": {"this_property": ["r²SCAN single point with band energies (9 atoms, 320 k-points, bands at 96 k-points): 20 s on 4 vCPUs (AMD EPYC).", "r²SCAN single point with band energies, 4 runs (9 atoms, 320 k-points): from 11 s (bands at 201 k-points) to 22 s (bands at 320 k-points) on 16 vCPUs (AMD EPYC), summing to 66 s.", "BoltzTraP2, band interpolation and Boltzmann transport, 3 runs (9 atoms, 4 bands): from 12 s (527 irreducible k-points) to 13 s (201 irreducible k-points) on 4 vCPUs (AMD EPYC), summing to 38 s.", "Together these used 21 vCPU-minutes."]}}